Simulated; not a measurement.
{"material": "amorphous SiO₂/largely crystalline HfO₂ with an oxide layer of 75% Ag and 25% C", "family": "dipole layers between amorphous silica and largely crystalline hafnia", "design": {"dopant": "C", "codopant": "Ag", "share": 75}, "added_cations_1e14_per_cm2": {"Ag": 5.44, "C": 1.81}, "method": "Learned potentials made this structure. NEP89 quenched the two films, and PET-MAD relaxed them, and then, with every mass set to 25 u, melted the middle of the stack at 5000 K, held it at 3200 K for 4.5 ps, cooled it to 1400 K in 9 ps and then to 100 K, and relaxed it. r²SCAN at 500 eV (PAW, Γ point, dipole correction) then relaxed it for up to 12 steps, towards 0.12 eV/Å. Atoms tagged 0 stayed where the potentials put them, and those tagged 2 moved as one body. The undoped stacks' and crystalline oxides' values were calculated beforehand in the DFT code, with the same PAW files. A threshold shift is the vacuum step of a blank, which is the same stack with a layer of HfO₂, less this stack's. In trials with C alone, no chain of bonds joined the silica to the hafnia in 12 of 16 cells. The shift of such a cell is that of two separate faces with the oxide between them, and not of a bonded gate stack. About half of the carbon was free CO₂.", "check_against_measurements": "This method missed its check: for six elements, differences between mean shifts were 0.32 V off, where 0.25 was allowed and predicting no change gives 0.44. That supports a large change's direction, and not its size. The other quantities are unchecked. No measured shift was compared for Ag. No measured shift was compared for C.", "limits": "There is no silicon channel, gate metal or fixed charge, and the layer was put at the interface by hand. The potentials have no explicit long-range electrostatics. PET-MAD's energies favour large dipoles more than r²SCAN's do, so it probably exaggerates differences between layers. The slab's free faces can set its gap. The melt's height is fixed by an assumed volume for each oxide, which the added thickness mostly repeats.", "note": "This is one small glass. Its step scatters from glass to glass by 0.6 to 1.2 V, depending on the layer, so only the mean of many is a prediction. A state's shares are as the DFT code divides it among the atoms, and another division would give other shares.", "zero_of_the_shifts": "The blank only adds HfO₂ to HfO₂, which should shift nothing, yet its vacuum step lies 0.26 ± 0.05 V from that of the stack with no layer, for an unknown cause. So the zero of these shifts is unsure by about that much, and those from the blank were mostly more negative than the measured ones.", "threshold_shift_of_all_cells_V": {"mean": -0.906, "standard_error": 0.093, "cells": 125, "mean_from_the_stack_with_no_layer": -0.631}, "r2SCAN": {"vacuum_step_hafnia_less_silica_eV": -1.304, "slab_gap_eV": 1.901, "highest_filled_state_shares": {"Si": 0.02, "O": 0.39, "Hf": 0.02, "Ag": 0.58, "C": 0.0}, "lowest_empty_state_shares": {"Si": 0.0, "O": 0.36, "Hf": 0.09, "Ag": 0.54, "C": 0.01}, "threshold_shift_V": -0.297, "largest_force_left_eV_per_angstrom": 0.737, "dopants": {"Ag": {"effective_coordination_number": 3.32, "oxygen_bond_angstrom": 2.324, "share_of_its_oxygens_on_Si": 0.26, "share_of_its_oxygens_on_Hf": 0.79}, "C": {"effective_coordination_number": 2.44, "oxygen_bond_angstrom": 1.226, "share_of_its_oxygens_on_Si": 0.2, "share_of_its_oxygens_on_Hf": 0.2}}, "Si_O_Si_bridges": 43, "oxygens_on_one_Si": 10, "O_O_bonds": 0}, "structure_from_the_learned_potentials": {"cell_angstrom": [10.5, 10.5, 29.0], "elements": "Si Si Si Si O Si O O O O O O O O Si O Si O O O O Si Si O Si O Si Si O Si O Si O O Si O O Si Si O Si O O O Si O Si O O O O O O O O Si O O O Si O O O O O O Si O O O Si O O O O Hf Hf Hf O O Hf O Hf O Hf O O Hf O O Hf Hf O O Hf Hf O O Hf Hf O O O O Hf O O Hf O Hf O O Hf O O O O O O O Hf O O O O Hf Hf O O O O O Hf Hf O O O O O O O O Hf Hf O Ag O O O O O O Ag Ag Ag Ag C Ag C", "tags": "101101010100101010011001100100000010100100011100110111110010110101011110122222222111122111122121111111221112212121212212111211212211122212122222111111111111111", "positions_angstrom": [[5.214, 9.433, 12.103], [0.029, 0.477, 6.341], [3.106, 2.514, 11.84], [1.31, 1.087, 9.954], [0.359, 4.674, 5.702], [9.25, 2.51, 11.128], [9.82, 3.483, 7.724], [8.328, 1.324, 11.715], [0.684, 6.24, 7.911], [6.856, 9.723, 12.08], [0.181, 1.954, 5.689], [3.672, 9.9, 7.993], [0.131, 7.475, 10.147], [10.15, 7.222, 5.712], [4.279, 4.052, 9.57], [7.643, 7.976, 5.79], [10.312, 6.125, 9.264], [6.54, 6.491, 7.588], [8.519, 3.264, 5.421], [4.64, 10.006, 10.63], [1.366, 8.712, 12.25], [5.299, 6.483, 8.6], [2.772, 0.63, 7.391], [2.044, 3.77, 11.942], [8.299, 10.204, 11.614], [7.267, 3.893, 7.643], [9.726, 9.904, 8.862], [1.805, 4.927, 10.857], [4.418, 3.445, 8.092], [9.18, 8.419, 6.217], [9.658, 9.838, 5.541], [4.358, 3.107, 6.522], [4.987, 6.878, 5.51], [2.139, 1.494, 8.62], [10.415, 9.456, 18.878], [1.559, 10.446, 6.549], [4.925, 7.896, 12.292], [0.732, 6.16, 6.281], [6.57, 6.749, 6.0], [5.173, 7.982, 9.168], [3.713, 6.039, 6.172], [9.44, 8.628, 7.836], [3.912, 6.239, 7.776], [4.333, 3.002, 10.838], [4.037, 9.107, 9.421], [2.08, 6.378, 11.506], [8.556, 4.02, 8.598], [9.779, 0.637, 7.785], [4.529, 10.338, 13.301], [10.021, 2.786, 14.705], [2.232, 6.563, 5.78], [0.064, 2.034, 10.332], [5.364, 5.272, 9.695], [9.483, 9.666, 12.636], [8.358, 3.294, 10.031], [0.442, 9.447, 13.338], [7.074, 5.351, 5.35], [8.817, 5.601, 8.921], [9.789, 3.226, 12.519], [9.993, 3.36, 6.112], [0.317, 4.918, 10.248], [2.347, 1.218, 11.195], [3.708, 4.437, 5.824], [0.647, 10.112, 9.68], [3.584, 1.677, 6.433], [0.65, 9.553, 17.376], [7.146, 3.866, 6.018], [2.782, 4.65, 9.621], [2.658, 8.392, 9.91], [8.608, 9.864, 10.037], [1.56, 7.81, 10.918], [5.812, 2.971, 5.788], [5.795, 4.435, 18.296], [0.714, 6.662, 23.597], [7.717, 6.662, 23.59], [4.217, 0.043, 22.12], [5.966, 2.708, 23.22], [7.716, 0.045, 22.121], [5.966, 4.178, 21.827], [9.468, 6.707, 21.634], [9.465, 2.708, 23.227], [5.899, 0.354, 17.792], [5.722, 6.38, 19.387], [9.596, 4.108, 19.045], [2.042, 1.267, 18.315], [5.967, 6.706, 21.634], [9.467, 4.179, 21.836], [3.347, 0.584, 14.714], [7.668, 5.677, 19.879], [4.316, 8.062, 19.758], [0.102, 0.383, 15.847], [7.717, 5.293, 22.117], [7.712, 3.856, 23.647], [8.798, 9.618, 18.733], [0.717, 5.295, 22.123], [1.599, 7.617, 16.211], [2.919, 7.602, 17.721], [0.394, 8.018, 19.456], [9.748, 6.159, 19.086], [2.528, 7.073, 19.649], [3.458, 2.325, 13.398], [0.518, 0.17, 19.821], [2.463, 1.459, 21.638], [2.465, 9.431, 21.836], [4.424, 9.105, 17.868], [3.473, 2.649, 18.097], [10.028, 1.442, 17.696], [0.714, 0.046, 22.123], [5.968, 1.456, 21.637], [7.725, 4.065, 18.15], [2.462, 6.71, 21.639], [0.487, 6.375, 17.301], [4.216, 5.294, 22.118], [2.395, 6.255, 15.123], [4.218, 6.66, 23.593], [7.901, 2.11, 19.215], [9.465, 9.43, 21.831], [4.217, 3.853, 23.646], [3.352, 10.434, 18.891], [5.967, 9.428, 21.83], [7.944, 0.71, 17.63], [7.236, 2.592, 16.821], [5.962, 7.679, 17.884], [0.716, 1.413, 23.598], [8.497, 5.738, 17.392], [9.905, 2.215, 19.678], [2.466, 2.707, 23.223], [8.641, 0.016, 15.91], [7.715, 9.104, 23.648], [0.713, 9.105, 23.648], [0.321, 8.742, 14.844], [0.974, 5.604, 19.977], [5.247, 2.282, 17.42], [2.465, 7.958, 23.224], [4.217, 9.102, 23.647], [0.716, 3.856, 23.65], [1.17, 0.306, 13.941], [7.716, 1.413, 23.597], [3.507, 9.488, 16.015], [4.215, 1.411, 23.592], [2.466, 4.18, 21.834], [9.466, 1.459, 21.64], [5.966, 7.956, 23.22], [9.465, 7.957, 23.22], [7.882, 6.967, 14.002], [3.748, 7.092, 13.747], [1.887, 1.298, 16.264], [9.962, 6.038, 13.568], [3.932, 5.558, 19.91], [4.657, 1.797, 15.65], [8.038, 3.474, 13.881], [1.272, 2.676, 19.478], [7.984, 7.937, 16.878], [6.186, 2.31, 14.053], [2.162, 4.47, 18.249], [2.774, 4.27, 14.41], [8.914, 6.497, 13.774], [10.474, 4.507, 16.1], [9.225, 3.139, 13.754]]}, "structure_after_r2SCAN": {"cell_angstrom": [10.5, 10.5, 29.0], "elements": "Si Si Si Si O Si O O O O O O O O Si O Si O O O O Si Si O Si O Si Si O Si O Si O O Si O O Si Si O Si O O O Si O Si O O O O O O O O Si O O O Si O O O O O O Si O O O Si O O O O Hf Hf Hf O O Hf O Hf O Hf O O Hf O O Hf Hf O O Hf Hf O O Hf Hf O O O O Hf O O Hf O Hf O O Hf O O O O O O O Hf O O O O Hf Hf O O O O O Hf Hf O O O O O O O O Hf Hf O Ag O O O O O O Ag Ag Ag Ag C Ag C", "tags": "101101010100101010011001100100000010100100011100110111110010110101011110122222222111122111122121111111221112212121212212111211212211122212122222111111111111111", "positions_angstrom": [[5.193, 9.386, 12.079], [0.029, 0.477, 6.341], [3.09, 2.494, 11.805], [1.272, 1.078, 9.927], [0.359, 4.674, 5.702], [9.171, 2.469, 11.089], [9.82, 3.483, 7.724], [8.18, 1.327, 11.653], [0.684, 6.24, 7.911], [6.835, 9.651, 11.99], [0.181, 1.954, 5.689], [3.672, 9.9, 7.993], [0.118, 7.469, 10.108], [10.15, 7.222, 5.712], [4.277, 4.053, 9.566], [7.643, 7.976, 5.79], [10.312, 6.104, 9.256], [6.54, 6.491, 7.588], [8.519, 3.264, 5.421], [4.556, 9.968, 10.632], [1.525, 8.871, 11.938], [5.299, 6.483, 8.6], [2.772, 0.63, 7.391], [2.049, 3.762, 11.954], [8.235, 10.211, 11.5], [7.267, 3.893, 7.643], [9.726, 9.904, 8.862], [1.799, 4.909, 10.861], [4.418, 3.445, 8.092], [9.18, 8.419, 6.217], [9.658, 9.838, 5.541], [4.358, 3.107, 6.522], [4.987, 6.878, 5.51], [2.139, 1.494, 8.62], [10.032, 9.007, 18.186], [1.559, 10.446, 6.549], [4.913, 7.849, 12.248], [0.732, 6.16, 6.281], [6.57, 6.749, 6.0], [5.229, 7.994, 9.153], [3.713, 6.039, 6.172], [9.44, 8.628, 7.836], [3.912, 6.239, 7.776], [4.321, 2.982, 10.813], [4.041, 9.068, 9.381], [2.056, 6.384, 11.462], [8.556, 4.02, 8.598], [9.779, 0.637, 7.785], [4.628, 10.312, 13.312], [9.958, 2.426, 14.599], [2.232, 6.563, 5.78], [-0.017, 1.974, 10.307], [5.36, 5.276, 9.7], [9.543, 9.739, 12.342], [8.314, 3.307, 10.021], [0.47, 9.38, 13.021], [7.074, 5.351, 5.35], [8.817, 5.601, 8.921], [9.683, 3.145, 12.496], [9.993, 3.36, 6.112], [0.319, 4.89, 10.228], [2.29, 1.224, 11.17], [3.708, 4.437, 5.824], [0.651, 10.088, 9.647], [3.584, 1.677, 6.433], [0.204, 9.101, 16.689], [7.146, 3.866, 6.018], [2.781, 4.646, 9.625], [2.687, 8.248, 9.706], [8.522, 9.916, 9.923], [1.598, 7.786, 10.768], [5.812, 2.971, 5.788], [5.559, 4.072, 17.362], [0.309, 6.032, 22.681], [7.312, 6.032, 22.674], [3.812, -0.587, 21.203], [5.561, 2.078, 22.304], [7.311, -0.585, 21.205], [5.561, 3.548, 20.911], [9.063, 6.077, 20.718], [9.06, 2.077, 22.31], [5.634, -0.126, 17.29], [5.371, 5.9, 18.572], [9.182, 3.745, 17.912], [2.032, 0.91, 18.525], [5.562, 6.076, 20.718], [9.062, 3.548, 20.92], [3.212, 0.473, 14.682], [7.324, 5.189, 19.0], [3.96, 7.396, 19.118], [-0.098, 0.354, 15.556], [7.312, 4.663, 21.201], [7.307, 3.225, 22.731], [8.426, 9.325, 18.147], [0.312, 4.665, 21.206], [1.421, 7.394, 15.591], [2.714, 7.362, 17.086], [-0.068, 7.561, 18.791], [9.327, 5.801, 18.329], [2.083, 6.382, 18.723], [3.496, 2.176, 13.322], [0.321, -0.354, 19.072], [2.058, 0.829, 20.721], [2.06, 8.801, 20.92], [4.238, 8.713, 17.504], [3.522, 2.205, 18.521], [9.45, 1.143, 17.154], [0.309, -0.585, 21.207], [5.563, 0.825, 20.721], [7.478, 3.824, 16.837], [2.057, 6.079, 20.723], [0.414, 6.094, 16.784], [3.811, 4.664, 21.202], [2.256, 5.884, 14.692], [3.813, 6.03, 22.677], [7.206, 1.954, 18.375], [9.06, 8.8, 20.915], [3.812, 3.223, 22.729], [3.448, 10.0, 18.882], [5.562, 8.797, 20.914], [7.563, 0.276, 16.842], [6.893, 2.055, 15.944], [5.739, 7.34, 17.257], [0.31, 0.783, 22.682], [8.226, 5.656, 16.507], [9.309, 2.04, 18.932], [2.061, 2.077, 22.307], [8.514, -0.401, 15.264], [7.31, 8.474, 22.731], [0.308, 8.475, 22.732], [0.27, 8.305, 14.18], [0.516, 5.025, 19.139], [5.16, 1.967, 17.546], [2.06, 7.328, 22.308], [3.812, 8.472, 22.731], [0.311, 3.225, 22.734], [1.158, 0.162, 13.83], [7.311, 0.782, 22.68], [3.286, 9.287, 15.678], [3.81, 0.781, 22.676], [2.061, 3.55, 20.918], [9.06, 0.828, 20.724], [5.561, 7.326, 22.304], [9.06, 7.326, 22.304], [7.752, 7.034, 13.538], [3.722, 6.841, 13.55], [1.655, 0.947, 16.44], [9.687, 5.895, 12.941], [3.544, 4.943, 18.947], [4.173, 1.802, 15.833], [8.068, 3.534, 14.005], [0.705, 2.322, 19.002], [7.625, 7.834, 15.986], [6.16, 1.65, 13.789], [2.061, 3.71, 17.49], [3.025, 3.925, 14.657], [8.721, 6.459, 13.256], [10.729, 4.319, 15.531], [9.165, 3.029, 13.732]]}, "run_times": ["melt and quench of 2 cells with the learned potential PET-MAD, 64 runs (159 atoms): 2,135 to 7,452 s each on 4 vCPUs (AMD EPYC, Intel Xeon).", "r²SCAN relaxation, 126 runs (159 atoms): 114 to 886 s each on 16 vCPUs (AMD EPYC, Intel Xeon).", "HSE06 single point, 4 runs (159 atoms): 567 to 666 s each on 16 vCPUs (AMD EPYC, Intel Xeon)."]}